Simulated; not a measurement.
{"formula": "V12Ga3Ge", "space_group": "Pmmm", "property": "electric field gradients and quadrupole couplings", "method": {"name": "r²SCAN", "program": "dft", "known_error": "In our tests on 74 crystals, none a known magnet or with a U, 83 quadrupole couplings lay typically 10% from the measured ones, but small ones can be far off, and in four salts with nearly degenerate d orbitals Fe's Mössbauer splittings were mostly 1.6 to 3 times too large."}, "notes": ["The gradients are for atoms at rest. Vzz is the tensor's principal value of largest size. A coupling is the size of eQVzz/h, for the isotope's tabulated quadrupole moment Q (Stone, IAEA, INDC(NDS)-0833, 2021). A site's number counts its element's sites in the structure's order.", "The gradients are those of the magnetic state, whose order, uneven filling of the orbitals or slight distortion can give a site a gradient or an asymmetry that the structure's symmetry forbids. Where it makes a site's atoms differ, the largest is given. An NQR line leaves out the hyperfine field of that order, which would split it.", "The remaining notes are on the crystal's structure and ground state.", "r²SCAN can give a metal moments that are too large, or that the real one lacks, and can choose the wrong order."], "caution": "Some of these results are doubtful; see the notes after them.", "values": {"sites": {"V1": {"Vzz_1e21_V_per_m2": 2.47, "asymmetry": 0.21, "isotope": "51V", "quadrupole_coupling_size_MHz": 3.11, "highest_NQR_line_MHz": 0.662}, "V2": {"Vzz_1e21_V_per_m2": 2.07, "asymmetry": 0.73, "isotope": "51V", "quadrupole_coupling_size_MHz": 2.6, "highest_NQR_line_MHz": 0.527}, "V3": {"Vzz_1e21_V_per_m2": 3.09, "asymmetry": 0.01, "isotope": "51V", "quadrupole_coupling_size_MHz": 3.88, "highest_NQR_line_MHz": 0.832}, "V4": {"Vzz_1e21_V_per_m2": 1.99, "asymmetry": 0.36, "isotope": "51V", "quadrupole_coupling_size_MHz": 2.51, "highest_NQR_line_MHz": 0.53}, "V5": {"Vzz_1e21_V_per_m2": 2.28, "asymmetry": 0.22, "isotope": "51V", "quadrupole_coupling_size_MHz": 2.87, "highest_NQR_line_MHz": 0.612}, "Ga1": {"Vzz_1e21_V_per_m2": 0.32, "asymmetry": 0.97, "Vzz_axis": "along c", "isotope": "69Ga", "quadrupole_coupling_size_MHz": 1.32, "highest_NQR_line_MHz": 0.755}, "Ga2": {"Vzz_1e21_V_per_m2": -0.1, "asymmetry": 0.25, "Vzz_axis": "along c", "isotope": "69Ga", "quadrupole_coupling_size_MHz": 0.426, "highest_NQR_line_MHz": 0.215}, "Ge": {"Vzz_1e21_V_per_m2": 0.77, "asymmetry": 0.86, "isotope": "73Ge", "quadrupole_coupling_size_MHz": 3.65, "highest_NQR_line_MHz": 0.57}}}, "structure": {"cell": {"a": 4.753, "b": 4.759, "c": 9.493}, "sites": [["V", "2m", 0, 0.2496, 0], ["V", "2n", 0, 0.2517, 0.5], ["V", "2s", 0.5, 0, 0.1228], ["V", "2s", 0.5, 0, 0.3735], ["V", "4x", 0.2507, 0.5, 0.2518], ["Ga", "1f", 0.5, 0.5, 0], ["Ga", "2q", 0, 0, 0.2506], ["Ge", "1h", 0.5, 0.5, 0.5]], "relaxed_in": "r²SCAN", "starting_structure": "a calculated one from the Alexandria database"}, "ground_state": {"method": "r²SCAN", "program": "dft", "energy_above_hull_meV_per_atom": 37, "magnetic_order": "ferromagnetic"}, "notes_on_the_results": {"notes": ["By Löwdin's projections, Ga1's p orbital along the axis of Vzz holds 0.98 electrons, and the two across it 0.98 each on average; Ga2's p orbital along the axis of Vzz holds 0.98 electrons, and the two across it 0.98 each on average. These counts move charge from anions to cations, so they compare only between sites with like neighbours, and to about 0.03 electron. In our tests an imbalance of under 0.2 electron followed the gradient poorly.", "At V1, V2, V3, V4, V5 and Ge, a coarser mesh of k-points may change the gradient by up to a quarter, or by 0.04 × 10²¹ V/m² where it is small.", "Where the asymmetry is near 1, Vzz's sign and axis say little."]}, "run_times": {"this_property": ["r²SCAN single point with electric field gradients, 2 runs (16 atoms, spin-polarised): 61 s (448 k-points) and 1.7 min (900 k-points) on 16 vCPUs (AMD EPYC).", "r²SCAN single point (16 atoms, 448 k-points, spin-polarised): 1.7 min on 16 vCPUs (AMD EPYC).", "Together these used 70 vCPU-minutes."]}}